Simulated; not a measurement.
{"formula": "Cs3VOF5", "space_group": "I4mm", "property": "refractive index and optical absorption", "method": {"name": "r²SCAN+U by independent particles, moved to HSE06's gap, without excitons, local fields, phonons or spin–orbit coupling", "program": "dft", "known_error": "We have no test on magnets, and in our tests on 54 other crystals with direct gaps over 1.2 eV, it missed the refractive index measured below the gap by 3% on average."}, "notes": ["In a magnet one shift for all transitions is crude, and those within an ion's own shell, which colour many such crystals, are missing.", "The onsets share the error of HSE06's gap. In our tests on seven magnetic oxides of Ti or V, HSE06's gap was 0.9 to 2.2 eV wider than the measured one.", "Coordinates of k are in the reciprocal axes of the conventional cell.", "The remaining notes are on the crystal's structure and ground state.", "In our tests on five chlorides and bromides, the gap in r²SCAN with a U was up to 1.5 eV too narrow. We have tested no fluoride, whose gap may be several eV too narrow.", "r²SCAN+U can choose the wrong magnetic order, or give one to a crystal that really has none.", "A U can give moments to a compound with one d electron that really has none, as it does the metal SrVO₃, and VO₂, whose ions really pair."], "caution": "The crystal's structure or ground state is in some doubt; see the notes after the results.", "structure": {"cell": {"a": 6.681, "c": 9.385}, "sites": [["Cs", "2a", 0, 0, 0], ["Cs", "4b", 0, 0.5, 0.2464], ["V", "2a", 0, 0, 0.4895], ["O", "2a", 0, 0, 0.3141], ["F", "2a", 0, 0, 0.7049], ["F", "8c", 0.204, 0.204, 0.5135]], "relaxed_in": "r²SCAN+U (U = 1 eV on V)", "starting_structure": "a calculated one from the Open Quantum Materials Database"}, "values": {"refractive_index_at_long_wavelengths": 1.57, "electronic_permittivity": 2.45, "refractive_index_at_589_nm": 1.58, "refractive_index_at_589_nm_by_polarisation": {"across c": 1.54, "along c": 1.66}, "birefringence_at_long_wavelengths": 0.111, "birefringence_at_589_nm": 0.121, "abbe_number": 59, "onset_of_direct_absorption_at_1_per_μm_eV": 6.52, "onset_above_band_gap_eV": 2.39, "onset_of_direct_absorption_at_10_per_μm_eV": 6.58, "direct_absorption_at_589_nm_per_μm": 0, "efficiency_of_an_ideal_solar_cell_0.5_μm_thick_by_direct_absorption_percent": 0.0}, "ground_state": {"method": "r²SCAN+U", "program": "dft", "energy_above_hull_meV_per_atom": 0, "magnetic_order": "ferromagnetic", "kind_of_order_is_decided_in_this_method": false}, "notes_on_the_results": {"notes": ["Every transition is moved up by 1.82 eV, which makes the least direct gap 4.13 eV, as in HSE06. That is also its band gap.", "The transition across r²SCAN+U's least direct gap, at the zone-boundary point k = (0.5, 0.5, 0), is forbidden or nearly so: its Kane energy 2|p|²/m is under 0.01 eV. No transition at that point up to 3.0 eV higher has a mean Kane energy of 1 eV.", "Direct absorption that is under 1 per μm, but can still matter in a thick piece, begins at the least direct gap of 4.13 eV.", "Some polarisation reaches 1 per μm at 6.51 eV, and at 6.63 eV all of them do, a spread of 0.12 eV. By axis, it is first reached at 6.63 eV across c and 6.51 eV along c.", "Up to 11 eV, the mean ε₂, smoothed by 0.1 eV, has 6 peaks, of which the lowest in energy and the most prominent are 1.8 at 6.7 eV, 1.4 at 7.5 eV, 1.3 at 8.1 eV and 2.6 at 10.7 eV.", "The remaining notes are on the crystal's structure and ground state.", "The magnetic order is undecided, since the lowest states are too close to rank with confidence.", "The gap depends on the order: in r²SCAN+U and on the same k-points, another state, with opposed spins and no net moment, has a gap that is 0.08 eV wider."]}, "run_times": {"this_property": ["HSE06 single point with band energies (10 atoms, 45 k-points, bands at 4 k-points, spin-polarised): 70 s on 16 vCPUs (Intel Xeon).", "r²SCAN+U single point with independent-particle optics (10 atoms, 192 k-points, 48-point k-mesh for the optics, 87 bands, k·p interpolation between the k-points, spin-polarised): 2.0 min on 4 vCPUs (Intel Xeon).", "r²SCAN+U single point with independent-particle optics (10 atoms, 192 k-points, 1 k-point for the optics, 22 empty bands, spin-polarised): 1.7 min on 4 vCPUs (Intel Xeon).", "Together these used 33 vCPU-minutes."]}}